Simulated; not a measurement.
{"formula": "Cd5O4(OH)2", "space_group": "P-3m1", "property": "relaxed structure and formation energy", "method": {"name": "r²SCAN+rVV10", "program": "dft", "known_error": "On layered crystals in our tests, it missed measured formation enthalpies by 0.08 eV per atom and volumes by 1.9% on average. Its competing phases and elements may have used any of our builds. Put on one zero, their energies agreed within 0.13 meV per atom in nine of ten, but about one magnetic run in fifty ended in another state."}, "notes": ["A learned potential took the relaxation's first steps, and DFT finished it. No distortion of lower symmetry was looked for, except any that an order of spins or orbitals brings, so the crystal may be unstable against one.", "The hull is built from a list of measured and predicted phases of these elements, in the same method. Most of those were relaxed by a learned potential and then loosely by DFT, which in a few left the potential's cell as it was.", "A label such as Cd1 counts that element's sites, in the structure's order.", "The formation energy is relative to hcp Cd, O₂ molecules and H₂ molecules.", "Our list of phases has no other structure of this formula, so none was compared.", "The gap of an oxide of Zn, Cd, In or tetravalent Sn in r²SCAN+rVV10 is often half the real one."], "caution": "Some of these results are doubtful; see the notes after them.", "structure": {"cell": {"a": 3.354, "c": 15.681}, "sites": [["Cd", "1a", 0, 0, 0], ["Cd", "2d", "1/3", "2/3", 0.1704], ["Cd", "2d", "1/3", "2/3", 0.6591], ["O", "2c", 0, 0, 0.2557], ["O", "2d", "1/3", "2/3", 0.4165], ["O", "2d", "1/3", "2/3", 0.9148], ["H", "2d", "1/3", "2/3", 0.478]], "relaxed_in": "r²SCAN+rVV10", "before_relaxation": {"source": "a calculated one, made by putting other elements into a structure from the Materials Project or the Crystallography Open Database and relaxing it with the learned potential PET-OMat", "space_group": "P-3m1", "cell": {"a": 3.432, "c": 16.109}, "sites": [["Cd", "1a", 0, 0, 0], ["Cd", "2d", "1/3", "2/3", 0.1686], ["Cd", "2d", "1/3", "2/3", 0.6627], ["O", "2c", 0, 0, 0.2536], ["O", "2d", "1/3", "2/3", 0.411], ["O", "2d", "1/3", "2/3", 0.9155], ["H", "2d", "1/3", "2/3", 0.4714]]}}, "values": {"formation_energy_eV_per_atom": -1.247, "energy_above_hull_meV_per_atom": 19, "cohesive_energy_eV_per_atom": 3.43, "band_gap_eV": 0.51, "gap_is_direct": true, "least_direct_gap_eV": 0.51, "density_g_per_cm3": 7.17, "volume_Å3_per_atom": 11.75, "magnetic_order": "none", "dimensions_of_bonding": 2, "is_polar": false, "nearest_neighbours_Å": {"O–H": 0.96, "Cd–O": 2.27}, "neighbours": {"Cd1 and Cd2": "6 O at 2.35 Å [CdO₆ octahedron]", "Cd3": "6 O (3 at 2.27 and 3 at 2.35 Å) [CdO₆ octahedron, angles 87 to 95°]", "O1 and O3": "6 Cd at 2.35 Å", "O2": "1 H at 0.96 Å and 3 Cd at 2.27 Å", "H": "1 O at 0.96 Å, facing 3 O at 2.55 Å (O–H···O 131°)"}, "shortest_distances_of_other_pairs_Å": {"Cd–Cd": 3.3}, "lowest_mixture_of_other_formulas": [{"formula": "CdO", "space_group": "Fm-3m", "share_of_atoms": 0.615, "formation_energy_eV_per_atom": -1.313, "structure_is_from": "the Materials Project"}, {"formula": "Cd(OH)2", "space_group": "Cm", "share_of_atoms": 0.385, "formation_energy_eV_per_atom": -1.19, "structure_is_from": "the Materials Project"}], "energy_above_that_mixture_meV_per_atom": 19}, "notes_on_the_results": {"notes": ["With a gap as narrow as this crystal's, r²SCAN+rVV10 can put the wrong valley lowest, as it does in Ge.", "Through their 6 O, Cd1 and Cd2 each share edges with 12 Cd, and corners with 6 Cd (Cd–O–Cd 180°). Through its 6 O, Cd3 shares edges with 9 Cd, and corners with 3 Cd (Cd–O–Cd 180°).", "The strongest bonds, judged by their lengths, form layers, and the shortest contact between those is H–H at 2.06 Å. Between atoms other than H it is O–O at 3.26 Å.", "No moments survive from a start with parallel spins.", "The band gap is direct, at Γ. The valence bands are as high at A, to within 0.01 eV."]}, "run_times": {"relaxation_and_ground_state": ["r²SCAN+rVV10 single point, 2 runs (13 atoms): 8 s (288 k-points) and 12 s (98 k-points, spin-polarised) on 4 vCPUs.", "r²SCAN+rVV10 relaxation, 2 runs (13 atoms): 5 s (288 k-points, 2 steps) and 6 s (144 k-points, 8 steps) on 16 vCPUs (AMD EPYC).", "r²SCAN+rVV10 single point with band energies (13 atoms, 162 k-points, bands at 115 k-points): 9 s on 16 vCPUs (Intel Xeon).", "r²SCAN+rVV10 single point with band energies (13 atoms, 162 k-points, bands at 13 k-points): 8 s on 4 vCPUs (AMD EPYC).", "Together these used 7.2 vCPU-minutes."]}}